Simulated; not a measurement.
{"material": "ZnO with Co on 25% of the cation sites, stress-free", "series": ["ZnO with 12 X on cation sites, in a cell of 48 formula units, stress-free: the element X changes", "ZnO with n Co on cation sites, in a cell of 48 formula units, stress-free: the number n changes"], "method": "Plane-wave PAW DFT in our DFT code, with static nuclei, in a neutral periodic cell of 48 formula units, Zn36Co12O48. Structures were searched with the learned potential PET-MAD, which also proposed the steps, and relaxed on r²SCAN+rVV10's forces at the k-point (¼, ¼, ¼). Values in r²SCAN, PBEsol and LDA are each relaxed again in that functional, on its own lattice, and HSE06's are single points on the r²SCAN+rVV10 structures. Energies, gaps and charges are taken on four k-points that include Γ, after a search for lower electronic states, which also tries spin in the main method, and in the others if the gap is narrow. A gap is between the last filled and the first empty level there, a defect's included. The smooth cutoff is centred at 570 eV, or 510 eV in HSE06. The cell's size and c/a are free, and it keeps its hexagonal shape. The cations are in one fixed quasi-random arrangement. The moments of Co start high and parallel, and there is no Hubbard U. The search for lower states seldom changes that order, though opposed moments can lie lower, and by unlike amounts in different structures. VASP 6.6.1 repeated the r²SCAN+rVV10 points at (¼, ¼, ¼) and 600 eV. Coordinations are Hoppe's effective ones, with their weighted bond lengths. The dopants' and vacancies' sites aren't searched again in the reversed state, so it can differ in energy. Uniform reversal is a climbing elastic band on which the columns of atoms along c are held in step. The atoms are otherwise free. A barrier is its top over the starting state. That top wasn't tested for a second unstable direction, so a lower way may lie beside it. The polarisation is half the charge that a reversal moves along c, by Berry phases. Those phases, and the images' and the reversed state's energies, are at (¼, ¼, ¼). The steepest slope is the field along c at which the band's own path would run downhill throughout. Nothing is relaxed in a field, so it only estimates the intrinsic coercive field. Real films switch by nuclei and moving walls, at lower fields. The free path holds no atoms, and its barrier depends on the cell's size. It was searched with PET-MAD, on which its way between the saddles rests. The other methods have only the saddle that is highest in the main one.", "known_errors": ["The checks against measurements give mean differences, for r²SCAN+rVV10 unless another method is named. Our marks were set beforehand. A value's is in brackets, and changes between compositions or stresses have to be within 50% of their size, with 80% going the right way.", "The polarisation, against the remanent one of AlScN, AlBN, AlYN, AlGdN, GaScN and ZnMgO films: 7% off on 15 values (mark 10%); the changes are 37% off; 6 of 6 go the right way. This met our marks.", "The steepest slope of a uniform reversal's energy against its polarisation, in stress-free cells, against alloy films' coercive fields: 4.0 times as large on 9 values (mark 50%). This missed our marks. In clamped AlScN it's 6 times. Films switch by nuclei and moving walls.", "That slope's relative changes, against those of coercive fields: the changes are 39% off; 12 of 14 go the right way. This met our marks.", "Barriers have no measured values. Other dopants weren't checked, nor the effects of vacancies.", "VASP's r²SCAN+rVV10 differs by 1% on 6 barriers (of 228 meV per formula unit on average).", "In undoped crystals, on 24 barriers (of 409 meV per formula unit on average), the differences from the RPA are 3% for r²SCAN+rVV10, 4% for r²SCAN, 8% for PBEsol, 4% for LDA and 2% for HSE06.", "The free path is searched twice, the second time harder, and the lower sound one is kept. ", "Our DFT code warns that the Berry phases' mesh is coarse, but 2×2×4 k-points changed 7 polarisations by 0.2% at most.", "Another quasi-random arrangement of the dopants changed 12 uniform barriers by 4% on average, and 19 meV per formula unit at most."], "doubts": ["Some of these results are doubtful; see the notes after them."], "starting_state": {"r²SCAN+rVV10": {"a_A": 3.226, "c_A": 5.194, "c_over_a": 1.61, "mean_u": 0.3801, "least_and_most_buckling_of_a_column_A": [0.61, 0.63], "volume_per_cation_site_A3": 23.41, "by_element": {"Zn": {"coordination": 4.0, "bond_A": 1.966, "bader_charge_e": 1.29}, "Co": {"coordination": 4.0, "bond_A": 1.969, "bader_charge_e": 1.28}, "O": {"coordination": 4.0, "bond_A": 1.966, "bader_charge_e": -1.29}}, "moment_muB": 36.0}, "gap_eV": {"r²SCAN+rVV10": 0.02, "HSE06": 1.91}}, "uniform_reversal": {"by the layered hexagonal structure": {"motion": "Each buckled layer flattens, and buckles the other way.", "barrier_meV_per_formula_unit": {"r²SCAN+rVV10": 116.9, "PBEsol": 127.6, "LDA": 119.0, "HSE06": 141.2}, "no_polarisation": {"r²SCAN+rVV10": "The gap falls under 0.15 eV on this route.", "r²SCAN": "The gap falls under 0.15 eV on this route.", "PBEsol": "The gap falls under 0.15 eV on this route.", "LDA": "The gap falls under 0.15 eV on this route."}, "reversed_state's_energy_meV_per_formula_unit": {"r²SCAN+rVV10": -0.1, "r²SCAN": -0.1, "PBEsol": -1.0, "LDA": -5.5}, "r²SCAN+rVV10": {"images": {"energy_meV_per_formula_unit": [0.0, 7.1, 25.6, 53.8, 83.4, 103.5, 117.2, 102.2, 80.7, 51.1, 25.2, 7.1, -0.1], "largest_force_left_eV_per_A": 0.23}}, "top": {"r²SCAN+rVV10": {"a_A": 3.417, "c_A": 4.42, "c_over_a": 1.293, "mean_u": 0.5008, "least_and_most_buckling_of_a_column_A": [-0.01, 0.0], "volume_per_cation_site_A3": 22.35, "by_element": {"Zn": {"coordination": 4.5, "bond_A": 2.024, "bader_charge_e": 1.31}, "Co": {"coordination": 4.6, "bond_A": 2.033, "bader_charge_e": 1.3}, "O": {"coordination": 4.5, "bond_A": 2.026, "bader_charge_e": -1.31}}, "moment_muB": 36.0}, "gap_eV": {"r²SCAN+rVV10": 0.13, "HSE06": 2.12}}}}, "lowest_free_path_found": {"search": "PET-MAD relaxed 10 paths, towards 1 reversed state. The one that was kept, by its r²SCAN+rVV10 top, began as the route by the layered hexagonal structure, taken by single columns. It has 19 high summits in PET-MAD, of which r²SCAN+rVV10 refined 1.", "barrier_meV_per_formula_unit": {"r²SCAN+rVV10": 67.6, "r²SCAN": 62.5, "PBEsol": 58.1, "HSE06": 57.7, "r²SCAN+rVV10 in VASP": 69.4}, "r²SCAN+rVV10": {"barrier_eV_per_cell": 3.24, "barrier_over_the_lowest_uniform_one": 0.58, "columns_at_the_top": {"under a fifth of the way": 17, "on their way": 1, "over four fifths of the way": 6}}, "top": {"r²SCAN+rVV10": {"a_A": 3.252, "c_A": 5.215, "c_over_a": 1.603, "mean_u": 0.4423, "least_and_most_buckling_of_a_column_A": [-0.59, 0.64], "volume_per_cation_site_A3": 23.89, "by_element": {"Zn": {"coordination": 3.9, "bond_A": 1.962, "bader_charge_e": 1.29}, "Co": {"coordination": 3.9, "bond_A": 1.966, "bader_charge_e": 1.28}, "O": {"coordination": 3.9, "bond_A": 1.963, "bader_charge_e": -1.29}}, "moment_muB": 36.2}, "gap_eV": {"r²SCAN+rVV10": 0.01, "HSE06": 1.85}}}, "changes": {"from": "ZnO, stress-free", "the barrier to uniform reversal by the layered hexagonal structure, in meV per formula unit": {"r²SCAN+rVV10": 9.3, "PBEsol": 5.9, "LDA": -5.4, "HSE06": 10.0, "methods_agree_on_the_sign": "no among these, but there is no value in r²SCAN"}, "the barrier on the lowest free path found, in meV per formula unit": {"r²SCAN+rVV10": 0.7, "r²SCAN": 0.6, "PBEsol": -1.7, "HSE06": 2.0, "methods_agree_on_the_sign": "too close to tell among these, but there is no value in LDA"}}, "r²SCAN+rVV10_structure_at_the_top_by_the_layered_hexagonal_structure": {"cell_A": [[10.251, 0.0, 0.0], [0.0, 11.837, 0.0], [0.0, 0.0, 8.84]], "fractional_positions": {"Zn": "0.9911 0.0006 0.9702; 0.1666 0.2507 0.9699; 0.0011 0.1666 0.2210; 0.1763 0.4165 0.2204; 0.9915 0.9999 0.4700; 0.1682 0.2494 0.4704; 0.0001 0.1667 0.7198; 0.1742 0.4165 0.7180; 0.0085 0.4996 0.9699; 0.9993 0.6667 0.2179; 0.1590 0.9176 0.2187; 0.0085 0.5002 0.4683; 0.1656 0.7501 0.4675; 0.9991 0.6666 0.7199; 0.1572 0.9159 0.7202; 0.3347 0.1665 0.2181; 0.5078 0.4157 0.2205; 0.5006 0.2492 0.4730; 0.3424 0.4993 0.9670; 0.4992 0.7489 0.9703; 0.4898 0.9174 0.2195; 0.4984 0.7502 0.4680; 0.4926 0.9164 0.7203; 0.8349 0.2511 0.9715; 0.6663 0.1670 0.2189; 0.6581 0.0001 0.4688; 0.8338 0.2496 0.4695; 0.6689 0.1655 0.7224; 0.8419 0.4168 0.7190; 0.6757 0.5007 0.9708; 0.8321 0.7499 0.9698; 0.8251 0.9169 0.2196; 0.6756 0.5001 0.4681; 0.8327 0.7502 0.4691; 0.6661 0.6670 0.7184; 0.8244 0.9168 0.7206", "Co": "0.1663 0.7493 0.9708; 0.3245 0.9998 0.9667; 0.5014 0.2513 0.9657; 0.3248 0.0007 0.4735; 0.3337 0.1664 0.7247; 0.5095 0.4172 0.7168; 0.3321 0.6656 0.2192; 0.3421 0.5007 0.4722; 0.3321 0.6672 0.7207; 0.6577 0.9998 0.9735; 0.8422 0.4164 0.2214; 0.6658 0.6668 0.2211", "O": "0.9918 0.0002 0.2208; 0.1678 0.2498 0.2209; 0.0010 0.1664 0.4709; 0.1742 0.4163 0.4690; 0.9917 0.0003 0.7202; 0.1665 0.2502 0.7201; 0.0008 0.1668 0.9707; 0.1754 0.4169 0.9701; 0.0092 0.5004 0.2193; 0.1658 0.7503 0.2165; 0.9994 0.6667 0.4697; 0.1584 0.9161 0.4693; 0.0077 0.4999 0.7197; 0.1654 0.7500 0.7226; 0.9982 0.6661 0.9689; 0.1573 0.9170 0.9703; 0.3250 0.0012 0.2200; 0.4999 0.2502 0.2170; 0.3348 0.1669 0.4746; 0.5090 0.4155 0.4719; 0.3250 0.9989 0.7209; 0.5023 0.2495 0.7231; 0.3332 0.1672 0.9686; 0.5085 0.4181 0.9663; 0.3423 0.4994 0.2229; 0.4982 0.7509 0.2201; 0.3314 0.6676 0.4708; 0.4921 0.9171 0.4703; 0.3404 0.4997 0.7167; 0.5001 0.7497 0.7189; 0.3333 0.6650 0.9698; 0.4913 0.9152 0.9702; 0.6582 0.9999 0.2195; 0.8340 0.2494 0.2214; 0.6669 0.1662 0.4705; 0.8416 0.4164 0.4685; 0.6586 0.9999 0.7236; 0.8339 0.2508 0.7203; 0.6693 0.1670 0.9716; 0.8415 0.4169 0.9727; 0.6736 0.4991 0.2198; 0.8334 0.7504 0.2201; 0.6656 0.6667 0.4672; 0.8248 0.9169 0.4707; 0.6763 0.5013 0.7198; 0.8323 0.7501 0.7195; 0.6659 0.6669 0.9730; 0.8256 0.9165 0.9702"}}, "notes_on_the_results": {"doubts": ["In the wurtzite phase our DFT code warned of lower_energy_magnetic_state.", "In r²SCAN+rVV10 the wurtzite phase has almost no gap, for which these k-points are few.", "A force of 0.23 eV/Å is left in the top of the route by the layered hexagonal structure.", "In r²SCAN, the top of the route by the layered hexagonal structure didn't settle, so it has no value there.", "In images of the route by the layered hexagonal structure, our DFT code warned of lower_energy_magnetic_state.", "The single point of the top of the route by the layered hexagonal structure gave no value in VASP.", "In the top of the route by the layered hexagonal structure our DFT code warned of lower_energy_magnetic_state.", "In r²SCAN+rVV10 the top of the route by the layered hexagonal structure has almost no gap, for which these k-points are few.", "In LDA no saddle was found near the free path's top, so it has no value there.", "In the free path's top our DFT code warned of lower_energy_magnetic_state.", "In r²SCAN+rVV10 the free path's top has almost no gap, for which these k-points are few."]}, "run_times": ["one route's r²SCAN+rVV10 relaxations and elastic bands in our DFT code, with starts and steps from PET-MAD (96 atoms): 13,549 s on 8 vCPUs (AMD EPYC 9755).", "a search for paths with PET-MAD, and its r²SCAN+rVV10 saddles in our DFT code, 2 runs (96 atoms): 1,656 to 3,204 s each on 16 vCPUs (Intel Xeon 6975P-C).", "r²SCAN+rVV10 single points in our DFT code, with a search for lower electronic states and Bader charges (96 atoms): 5,239 s on 8 vCPUs (AMD EPYC 9755).", "the phases, bands and saddle relaxed again in r²SCAN, in our DFT code, with steps from PET-MAD (96 atoms): 14,037 s on 8 vCPUs (AMD EPYC 9755).", "r²SCAN single points in our DFT code, with a search for lower electronic states (96 atoms): 3,807 s on 8 vCPUs (Intel Xeon).", "the phases, bands and saddle relaxed again in PBEsol, in our DFT code, with steps from PET-MAD (96 atoms): 5,128 s on 8 vCPUs (AMD EPYC 9755).", "PBEsol single points in our DFT code, with a search for lower electronic states (96 atoms): 2,374 s on 8 vCPUs (AMD EPYC 9755).", "the phases, bands and saddle relaxed again in LDA, in our DFT code, with steps from PET-MAD (96 atoms): 7,465 s on 8 vCPUs (AMD EPYC 9755).", "LDA single points in our DFT code, with a search for lower electronic states (96 atoms): 1,373 s on 8 vCPUs (AMD EPYC 9755).", "HSE06 single points in our DFT code, with a search for lower electronic states (96 atoms): 225 s on one H100.", "r²SCAN+rVV10 single points in our DFT code, with a search for lower electronic states and Berry phases (96 atoms): 4,162 s on 8 vCPUs (AMD EPYC 9755).", "r²SCAN single points in our DFT code, with a search for lower electronic states and Berry phases (96 atoms): 3,070 s on 8 vCPUs (Intel Xeon).", "PBEsol single points in our DFT code, with a search for lower electronic states and Berry phases (96 atoms): 2,447 s on 8 vCPUs (AMD EPYC 9755).", "LDA single points in our DFT code, with a search for lower electronic states and Berry phases (96 atoms): 3,077 s on 8 vCPUs (AMD EPYC 9755)."]}